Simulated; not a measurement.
{"property": "capture of carriers at a defect's level", "host": "monoclinic HfO₂", "formula": "HfO2", "space_group": "P2_1/c", "defect": "F on a site of O next to an interstitial N", "symbol": "F_O–N_i", "level": "(+1/0)", "lies_on": "site 2 of O's 2 kinds (3 Hf at a mean 2.08 Å in the crystal)", "method": "Every value is calculated by DFT, and not measured, in our plane-wave PAW DFT code. Each is under its method's name: the screened hybrid HSE06; DD-r²SCAN, which is r²SCAN with a share of 1/ε∞ = 0.22 of unscreened exact exchange; the middle-range hybrid HISS; or plain r²SCAN, whose gap is too narrow. The cell has 144 sites, on r²SCAN's lattice, with one mean-value k-point and smooth cutoffs centred on 510 eV (HSE06 and HISS) and 570 eV (DD-r²SCAN and r²SCAN). Each charge's start came from a search of many sites, shapes and spins in r²SCAN and HSE06, on an earlier build. HSE06 relaxed those starts. To find two states that a downhill path joins, one charge's structure is then given the other charge and relaxed. Each method relaxed both states at those spins, and followed each along the line through the minima, with closed shells kept unpolarised. Lower electronic states were searched for at both minima's structures, and not at the other points. The points take a looser SCF tolerance than the default, which moved a test's energy by under 0.2 meV. Where the carrier leaves its orbital on the defect, the difference of the two curves is extended as a straight line. Levels have Kumagai and Oba's correction (Phys. Rev. B 89, 195205), and count from that method's own band edges. The ions beyond the cell are added, as a second vibration that a point charge displaces, to the relaxation energies, Huang–Rhys factors, light, barriers and cross-sections. Cross-sections follow Alkauskas, Yan and Van de Walle (Phys. Rev. B 90, 075202), on each method's anharmonic curves. All take HSE06's electron–phonon coupling with the bands within 26 meV of the edge, uncorrected for the cell's charge, and a point charge's Sommerfeld factor at HSE06's harmonic mean mass. That analysis is by our own code. There is no spin–orbit coupling, dispersion term, vibrational entropy or narrowing of the gap by vibrations.", "lab_check": {"result": "This kind missed most of the marks that were set before it was compared with measurements. Only its levels passed. The figures are HSE06's, mostly for Si, Ge and GaN, and no gate oxide or silicon nitride was checked.", "levels": "Passed in HSE06 and DD-r²SCAN, and missed in the other two. 55 of 57 were found, and missed by 0.13 eV on average (10% of the gap), and by up to 0.67. DD-r²SCAN's missed by 0.13, HISS's by 0.18 and r²SCAN's by 0.28. Differences within a host missed by 0.14 eV, which is 90% of their mean size, though those over 0.2 eV had the right sign in 93% of pairs. The only three in oxides (Ga₂O₃ and ZnO) were all about 0.4 eV too shallow (34 to 71% of their depth). HSE06's gaps of GaN and AlN are 8% too narrow, and the other hybrids' 5 to 16% too wide. Oxides' gaps may be further off.", "relaxation_energies": "Missed. 20 were too large by 0.17 eV on average (53% of the measured mean), as an offset and not a factor, and the other hybrids' were larger still. In GaN about 0.07 eV of that comes from how the measured ones are defined. Changes within a host were good to 28%, and those over 0.1 eV had the right sign in 96% of pairs. Ten phonon energies were 37% too low, largely as they leave out the ions beyond the cell.", "light": "Missed. All 16 energies were too low, by 0.45 eV on average (17%; DD-r²SCAN's missed by 12% and HISS's by 11%) and by up to 1.3 in ZnO, though changes over 0.2 eV within a host all had the right sign. Ten widths in GaN were within 11% on average, but their order was unreliable.", "cross_sections": "Missed badly. 30 of 44 got a value. The 16 that release under three times their relaxation energy were off by a median factor of 10, and by up to 10⁵. The other 14 were off by a median factor of about 6,000, and by up to 10¹⁰ or more, nearly all too low, as were all 7 at attractive centres.", "barriers": "Missed. The cross-sections' own had a value for only 11, which missed by 0.02 eV on average, or as much as their size. Of the 16 classical barriers on the curves, 8 were under 0.1 eV, and the rest were 0.12 to 2.3 eV. So a high barrier or a small cross-section here doesn't show that the real capture is slow."}, "known_error": "A random sample, of 69 levels of 25 defects, was repeated in HSE06 in a cell about twice as large, at one k-point. In gaps over 2 eV the levels moved by 0.3% of the gap on average, the relaxation energies by 1.5% of their mean and the barriers by 5% of theirs. In narrower gaps those were 1.3%, 7% and 27%, the last mostly in a few cases. Cross-sections typically moved under twofold, but at worst by over 10⁵ (in Ge). By the later, fuller set of those repeats, about one in nine distances between the minima, and one in seven Huang–Rhys factors, moved by 10% or more. Searching 26 crossings in all coordinates changed their barriers by about 20% of their mean, and lowered 5 by over 0.1 eV. In a small cell, VASP's HSE06 repeated 172 sums of the two relaxation energies to 0.3% of their mean in the wider gaps, and to 0.5% in the narrower. In one more it ended in another electronic state, and was 55% higher. A barrier that rests on an extended curve is rough. Searching 61 defects again, with three times the random moves, found a lower state at 7 of their 183 stable charges (4%).", "definitions": "Q is the mass-weighted distance along the straight line from the higher charge's minimum (x = 0) to the lower's (x = 1). A charge's relaxation energy is its energy at the other's structure above its own minimum. Its phonon energy is from the cell's curvature along Q about that minimum, and its Huang–Rhys factor counts the phonons in its relaxation. A barrier on the curves is the least classical energy at which the two states meet, with the carrier at its band's edge. Tunnelling or a crossing off the line can make a real activation energy far lower, and a repulsive centre's field adds to it. Marcus's is (released − λ)²/4λ, for the mean relaxation energy λ, where the two are within twofold. A capture is inverted if it releases more than the final charge's relaxation energy. Light's energies are vertical ones, between the level and that band's edge. They're given where they lie in the gap and both charges keep the carrier on the defect, and don't show that it glows. A width is at half height, for a Gaussian. It takes one vibration along the line for all those in the cell, and so is narrower than they would give wherever soft and stiff ones both take part. A cross-section is for direct capture by many phonons alone, into one final structure, and is the coefficient over √(3kT/m), with the density-of-states mass. It leaves out capture through excited or hydrogen-like states, other vibrations, Auger capture and light, so a real one can be far larger. The carrier is taken to be in its band, though many oxides trap holes by themselves. A host's atom between the sites, with an empty site beside it, has sometimes just swung aside by about 1 Å, with its bonds whole. A small v is a vacancy.", "notes_with_values_in_HSE06_unless_they_name_another_method": ["In this host HSE06 traps a hole with no defect, about 0.11 eV from its band's edge. So a defect binds one only by as much as its level is deeper than that.", "Some of these results are doubtful; see the notes after them."], "band_gap_eV": {"HSE06": 5.72, "DD-r²SCAN": 6.58, "HISS": 6.58, "r²SCAN": 4.59}, "level_above_valence_band_eV": {"HSE06": 2.01, "DD-r²SCAN": 2.48, "HISS": 2.59, "r²SCAN": 1.32}, "distance_between_the_minima_u½Å": {"HSE06": 3.18, "DD-r²SCAN": 3.37, "HISS": 3.25, "r²SCAN": 5.58}, "longest_move_of_an_atom_Å": {"HSE06": 0.22, "DD-r²SCAN": 0.27, "HISS": 0.22, "r²SCAN": 0.73}, "part_of_each_relaxation_energy_from_ions_beyond_the_cell_eV": 0.28, "states": [{"charge": 1, "net_spin_μB": 1, "structure_in_HSE06": "One N lies on a 3-fold site of O, with 1 O at 1.34 Å and 3 Hf at 2.14 to 2.41 Å. One F lies 0.42 Å from a 3-fold site of O, with 3 Hf at 2.17 to 2.22 Å and 6 O at 2.31 to 2.71 Å. One O lies between the sites, with 1 N at 1.34 Å, 4 Hf at 2.12 to 2.86 Å, 1 F at 2.31 Å and 4 O at 2.51 to 2.73 Å.", "relaxation_is_a_rough_one_from_an_extended_curve_in": "r²SCAN", "relaxation_energy_eV": {"HSE06": 1.48, "DD-r²SCAN": 1.54, "HISS": 1.61, "r²SCAN": 1.37}, "phonon_energy_meV": {"HSE06": 32, "DD-r²SCAN": 30, "HISS": 33, "r²SCAN": 21}, "Huang_Rhys_factor": {"HSE06": 41.0, "DD-r²SCAN": 45.0, "HISS": 44.0, "r²SCAN": 54.0}}, {"charge": 0, "net_spin_μB": 0, "structure_in_HSE06": "One N lies on a 3-fold site of O, with 1 O at 1.48 Å and 3 Hf at 2.10 to 2.14 Å. One F lies 0.60 Å from a 3-fold site of O, with 3 Hf at 2.18 to 2.25 Å and 6 O at 2.29 to 2.65 Å. One O lies between the sites, with 1 N at 1.48 Å, 3 Hf at 2.10 to 2.71 Å, 1 F at 2.29 Å and 3 O at 2.59 to 2.70 Å.", "relaxation_energy_eV": {"HSE06": 1.57, "DD-r²SCAN": 1.64, "HISS": 1.68, "r²SCAN": 1.72}, "phonon_energy_meV": {"HSE06": 35, "DD-r²SCAN": 34, "HISS": 35, "r²SCAN": 26}, "Huang_Rhys_factor": {"HSE06": 41.0, "DD-r²SCAN": 44.0, "HISS": 43.0, "r²SCAN": 58.0}}], "electron_capture": {"reaction": "F_O–N_i(+1) + e⁻ → F_O–N_i(0)", "centre": "attractive", "energy_released_eV": {"HSE06": 3.71, "DD-r²SCAN": 4.1, "HISS": 3.98, "r²SCAN": 3.27}, "Marcus's_barrier_eV": {"HSE06": 0.78, "DD-r²SCAN": 0.99, "HISS": 0.83, "r²SCAN": 0.48}, "emitted_light_eV": {"HSE06": 2.13, "DD-r²SCAN": 2.45, "HISS": 2.3, "r²SCAN": 1.55}, "its_width_at_0_K_eV": {"HSE06": 0.59, "DD-r²SCAN": 0.6, "HISS": 0.61, "r²SCAN": 0.47}, "absorbed_light_that_frees_the_carrier_eV": {"HSE06": 5.18, "DD-r²SCAN": 5.64, "HISS": 5.59}, "doubts_on_the_cross_section": "The coupling along the line is very weak, as it is where symmetry forbids it, so other vibrations, or a band just past the edge, may carry the capture. With the coupling at F_O–N_i(+1) instead, HSE06 gives under 1e-24 cm². An attractive centre often captures much faster through its hydrogen-like states.", "direct_multiphonon_cross_section_at_300_K_cm²": {"HSE06": 1.1e-23, "DD-r²SCAN": "under 1e-24", "HISS": 1.9e-24}, "in_HSE06": {"coupling_eV_per_u½Å": 0.0026, "coupling_taken_at": "F_O–N_i(0)", "Sommerfeld_factor_at_300_K": 10.0, "coefficient_at_300_K_cm³_per_s": 1e-16, "cross_section_cm²": {"150 K": "under 1e-24", "450 K": 2.3e-22}, "its_activation_energy_near_300_K_eV": 0.18}}, "hole_capture": {"reaction": "F_O–N_i(0) + h⁺ → F_O–N_i(+1)", "centre": "neutral", "energy_released_eV": {"HSE06": 2.01, "DD-r²SCAN": 2.48, "HISS": 2.59, "r²SCAN": 1.32}, "barrier_rests_on_an_extended_curve_in": "r²SCAN", "barrier_on_the_curves_eV": {"HSE06": 0.06, "r²SCAN": 0.0}, "Marcus's_barrier_eV": {"HSE06": 0.04, "DD-r²SCAN": 0.12, "HISS": 0.14, "r²SCAN": 0.01}, "emitted_light_eV": {"HSE06": 0.54, "DD-r²SCAN": 0.94, "HISS": 0.98}, "its_width_at_0_K_eV": {"DD-r²SCAN": 0.57, "HISS": 0.59}, "absorbed_light_that_frees_the_carrier_eV": {"HSE06": 3.59, "DD-r²SCAN": 4.13, "HISS": 4.28, "r²SCAN": 3.03}, "doubts_on_the_cross_section": "With the coupling at F_O–N_i(0) instead, HSE06 gives 5.5e-17 cm².", "direct_multiphonon_cross_section_at_300_K_cm²": {"HSE06": 1.5e-15, "DD-r²SCAN": 7.6e-17, "HISS": 6.9e-17}, "its_range_among_the_hybrids_in_decades": 1.3, "in_HSE06": {"coupling_eV_per_u½Å": 0.014, "coupling_taken_at": "F_O–N_i(+1)", "Sommerfeld_factor_at_300_K": 1.0, "coefficient_at_300_K_cm³_per_s": 1e-08, "cross_section_cm²": {"150 K": 1.5e-15, "450 K": 1.7e-15}, "its_activation_energy_near_300_K_eV": 0.01}}, "agreement_between_methods": {"the_level_lies": {"in the gap's lower half": "HSE06, DD-r²SCAN, HISS and r²SCAN"}, "the_lower_barrier_on_the_curves_is": {"the hole's": "HSE06, DD-r²SCAN, HISS and r²SCAN"}, "the_electron's_capture_is": {"inverted": "HSE06, DD-r²SCAN, HISS and r²SCAN"}, "the_hole's_capture_is": {"inverted": "HSE06, DD-r²SCAN and HISS", "not inverted": "r²SCAN"}, "range_of_λ_among_the_hybrids_as_percent_of_its_mean": 8}, "atoms_in_HSE06": {"orbital_that_takes_the_carrier": "By Löwdin's projections at x = 0.5 and one k-point, which can make like atoms differ, it has 47% on N1 (mostly p), 22% on O1 (mostly p) and 12% on Hf5 (mostly d), and 1% on the half of the atoms that is furthest from the defect.", "bonds_and_near_distances_that_change_most_Å_from_+1_to_0": ["Hf5–N1 2.409 → 2.140", "Hf5–O1 2.356 → 2.133", "N1–O1 1.341 → 1.476", "Hf5–O8 2.048 → 2.171", "Hf3–O1 2.831 → 2.714", "Hf2–O1 2.856 → 2.947"], "columns": "atom | place at x = 0, in Å from the defect's middle | move to x = 1, in Å | moments at x = 0 and 1, in μB | Bader charges likewise", "nearest_atoms": ["F1 | -0.35 -0.11 1.79 | -0.09 0.11 0.11 | 0.01 0.00 | -0.81 -0.81", "N1 | 0.27 0.55 -1.33 | 0.06 0.06 0.11 | 0.50 0.00 | -0.60 -0.98", "O1 | 0.09 -0.44 -0.45 | 0.09 -0.05 0.20 | 0.28 0.00 | -0.76 -0.90", "Hf1 | 1.51 -1.11 -1.87 | -0.06 0.05 0.05 | 0.01 0.00 | 2.71 2.71", "Hf2 | -1.58 1.67 -1.40 | 0.06 -0.04 0.01 | 0.02 0.00 | 2.73 2.73", "Hf3 | -1.96 -1.46 1.22 | 0.05 0.02 -0.02 | 0.00 0.00 | 2.79 2.79", "Hf4 | 0.60 -1.04 3.52 | 0.00 0.01 0.00 | 0.00 0.00 | 2.79 2.78", "Hf5 | 1.09 1.27 0.81 | -0.05 -0.07 -0.10 | 0.06 0.00 | 2.77 2.72", "O2 | 2.04 0.12 2.42 | 0.00 -0.03 -0.01 | 0.00 0.00 | -1.41 -1.41", "O3 | -1.12 -2.08 3.09 | 0.02 0.00 -0.01 | 0.00 0.00 | -1.36 -1.36", "O4 | -0.60 0.46 4.21 | -0.02 -0.02 0.06 | 0.00 0.00 | -1.35 -1.35", "O5 | -0.21 -2.21 -2.21 | -0.03 0.03 0.03 | 0.01 0.00 | -1.35 -1.35", "O6 | 2.59 0.07 -0.17 | 0.11 -0.01 0.00 | 0.01 0.00 | -1.40 -1.40", "O7 | -0.70 2.20 0.49 | -0.03 0.04 0.01 | 0.01 0.00 | -1.36 -1.36", "O8 | 1.69 2.64 2.21 | 0.00 -0.01 0.00 | 0.00 0.00 | -1.40 -1.41"]}, "curves_in_HSE06": {"columns": "x | Q in u½Å | the cell's energy in eV above its own minimum, of F_O–N_i(+1) | of F_O–N_i(0). Brackets mark a point that the curve leaves out, as one charge's electrons are changing their state there or before it, and a dash one that wasn't obtained.", "points": ["-1.41 | -4.47 | 2.617 | (6.714)", "-1.05 | -3.33 | 1.412 | 5.019", "-0.70 | -2.21 | 0.608 | 3.523", "-0.34 | -1.08 | 0.143 | 2.257", "0.00 | 0.00 | 0.000 | 1.290", "0.25 | 0.79 | 0.076 | 0.742", "0.50 | 1.59 | 0.301 | 0.339", "0.75 | 2.38 | 0.674 | 0.087", "1.00 | 3.18 | 1.192 | 0.000", "1.32 | 4.19 | 2.036 | 0.154", "1.62 | 5.16 | (2.649) | 0.620", "1.92 | 6.11 | – | 1.423", "2.22 | 7.05 | – | 2.628"]}, "host_crystal": {"primitive_cell_Å": ["5.1136 0.0000 -0.0068", "0.0000 5.1816 0.0000", "-0.8647 0.0000 5.2237"], "supercell_matrix": [[-1, 2, -1], [1, 2, 1], [2, -1, -1]], "nearest_image_Å": 12.4, "means_over_directions_in_r²SCAN": {"optical_permittivity": 4.55, "static_permittivity": 17.6, "mean_longitudinal_optical_phonon_meV": 83}, "masses_of_one_band_and_valley_in_HSE06": {"electron": {"density_of_states": 1.6, "harmonic_mean": 1.3}, "hole": {"density_of_states": 3.1, "harmonic_mean": 2.7}}}, "notes_on_the_results": {"notes_with_values_in_HSE06_unless_they_name_another_method": ["This F_O–N_i(+1) lies 0.22 eV above the lowest that was found at that charge, and so is metastable. The level between the two charges' lowest states is at 2.24 eV from the valence band's edge.", "In r²SCAN an atom ended over 0.25 Å from its start, so the values are for another structure than HSE06's.", "In r²SCAN an atom moves by over 0.6 Å, so one straight vibration describes the change only roughly."]}, "run_times": ["HSE06 relaxation and search for lower electronic states in our DFT code, 4 runs (145 atoms): 30 to 41 s each on one H100.", "HSE06 in our DFT code: both charges' relaxations, the points of both curves, and the searches for lower electronic states (145 atoms): 246 s on one H100.", "HSE06 relaxation of the perfect supercell, and band edges in the primitive cell, in our DFT code (144 atoms): 19 s on one H200.", "HSE06 electron–phonon couplings with the band edges in our DFT code (145 atoms): 184 s on one H100.", "DD-r²SCAN in our DFT code: both charges' relaxations, the points of both curves, and the searches for lower electronic states (145 atoms): 358 s on one H100.", "DD-r²SCAN relaxation of the perfect supercell, and band edges in the primitive cell, in our DFT code (144 atoms): 26 s on one H200.", "HISS in our DFT code: both charges' relaxations, the points of both curves, and the searches for lower electronic states (145 atoms): 330 s on one H100.", "HISS relaxation of the perfect supercell, and band edges in the primitive cell, in our DFT code (144 atoms): 49 s on one H200.", "r²SCAN in our DFT code: both charges' relaxations, the points of both curves, and the searches for lower electronic states (145 atoms): 1,764 s on 32 vCPUs (AMD EPYC 9755).", "r²SCAN relaxation of the perfect supercell, and band edges in the primitive cell, in our DFT code (144 atoms): 21 s on 32 vCPUs (AMD EPYC)."]}